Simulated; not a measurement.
{"formula": "Li4Ge5O12", "space_group": "P-1", "property": "relaxed structure and formation energy", "method": {"name": "r²SCAN", "program": "dft", "known_error": "On oxides and halides in our tests, it missed measured formation enthalpies by 0.07 eV per atom and volumes by 1% on average. Its competing phases and elements may have used any of our builds. Put on one zero, their energies agreed within 0.13 meV per atom in nine of ten, but about one magnetic run in fifty ended in another state."}, "notes": ["A learned potential took the relaxation's first steps, and DFT finished it. No distortion of lower symmetry was looked for, except any that an order of spins or orbitals brings, so the crystal may be unstable against one.", "The hull is built from a list of measured and predicted phases of these elements, in the same method. Most of those were relaxed by a learned potential and then loosely by DFT, which in a few left the potential's cell as it was.", "A label such as Li1 counts that element's sites, in the structure's order.", "The formation energy is relative to bcc Li, diamond Ge and O₂ molecules.", "Our list of phases has no other structure of this formula, so none was compared.", "The gap in r²SCAN is typically 20 to 30% too narrow, by our tests."], "values": {"formation_energy_eV_per_atom": -1.997, "energy_above_hull_meV_per_atom": 1, "cohesive_energy_eV_per_atom": 4.84, "band_gap_eV": 3.89, "gap_is_direct": false, "least_direct_gap_eV": 3.94, "density_g_per_cm3": 4.66, "volume_Å3_per_atom": 9.89, "magnetic_order": "none", "dimensions_of_bonding": 3, "is_polar": false, "nearest_neighbours_Å": {"Ge–O": 1.73, "Li–O": 1.99}, "neighbours": {"Li1, Li2 and Li4": "6 O at 1.99 to 2.27 Å [LiO₆ octahedron, uneven bonds, angles 76 to 104°]", "Li3": "6 O at 2.03 to 2.29 Å [LiO₆ octahedron, uneven bonds, angles 78 to 101°]", "Ge1, Ge2 and Ge5": "6 O at 1.83 to 2.00 Å [GeO₆ octahedron, angles 81 to 103°]", "Ge3 and Ge4": "4 O at 1.73 to 1.79 Å [GeO₄ tetrahedron, angles 104 to 114°]", "O1, O4, O5, O9 and O12": "2 Ge at 1.74 to 1.90 Å and 2 Li at 1.99 to 2.21 Å", "O2 and O6": "3 Ge at 1.95 to 2.00 Å and 2 Li at 2.10 to 2.24 Å", "O3 and O10": "2 Ge at 1.76 to 1.79 Å (120° apart) and 1 Li at 2.28 to 2.29 Å", "O7 and O11": "2 Ge at 1.83 to 1.91 Å and 3 Li at 2.07 to 2.27 Å", "O8": "2 Ge at 1.73 and 1.96 Å and 2 Li at 1.99 and 2.03 Å"}, "shortest_distances_of_other_pairs_Å": {"Ge–Ge": 2.8, "Li–Li": 2.8, "Li–Ge": 2.86}, "lowest_mixture_of_other_formulas": [{"formula": "Li2GeO3", "space_group": "C2/c", "share_of_atoms": 0.571, "formation_energy_eV_per_atom": -2.133, "structure_is_by_analogy": true}, {"formula": "GeO2", "space_group": "P4_2/mnm", "share_of_atoms": 0.429, "formation_energy_eV_per_atom": -1.818, "structure_is_from": "the Materials Project"}], "energy_above_that_mixture_meV_per_atom": 1}, "measured": ["Measured at an unlisted temperature: a = 5.120 Å, b = 9.143 Å, c = 9.586 Å, α = 72.95°, β = 77.74° and γ = 78.81° (Greenberg and Loiacono, Acta Crystallographica C, 1990; COD 9007843). The relaxed volume is 0.1% larger. In the measured cell, the relaxed fractional coordinates put every atom within 0.05 Å of its measured place.", "Measured: volume 9.88 Å³/atom (diffraction)."], "structure": {"cell": {"a": 5.116, "b": 9.142, "c": 9.587, "alpha": 73.07, "beta": 78.02, "gamma": 78.98}, "sites": [["Li", "2i", 0.1356, 0.4078, 0.4064], ["Li", "2i", 0.2729, 0.9061, 0.0231], ["Li", "2i", 0.3138, 0.7673, 0.5568], ["Li", "2i", 0.3471, 0.5767, 0.113], ["Ge", "2i", 0.118, 0.5943, 0.8513], ["Ge", "2i", 0.1891, 0.254, 0.9353], ["Ge", "2i", 0.188, 0.0996, 0.6814], ["Ge", "2i", 0.2645, 0.097, 0.2691], ["Ge", "2i", 0.4096, 0.4203, 0.6453], ["O", "2i", 0.0498, 0.2602, 0.3022], ["O", "2i", 0.0523, 0.4309, 0.7757], ["O", "2i", 0.0992, 0.9344, 0.3732], ["O", "2i", 0.1025, 0.1005, 0.8665], ["O", "2i", 0.1491, 0.7326, 0.9507], ["O", "2i", 0.2327, 0.4224, 0.0136], ["O", "2i", 0.2663, 0.5676, 0.4841], ["O", "2i", 0.3182, 0.2636, 0.5684], ["O", "2i", 0.3468, 0.0995, 0.0829], ["O", "2i", 0.4325, 0.9361, 0.6594], ["O", "2i", 0.4449, 0.5797, 0.7302], ["O", "2i", 0.4866, 0.7293, 0.1886]], "relaxed_in": "r²SCAN", "before_relaxation": {"source": "a measured one from the Crystallography Open Database", "space_group": "P-1", "cell": {"a": 5.12, "b": 9.143, "c": 9.586, "alpha": 72.95, "beta": 77.74, "gamma": 78.81}, "sites": [["Li", "2i", 0.1428, 0.4071, 0.4036], ["Li", "2i", 0.2748, 0.9032, 0.0235], ["Li", "2i", 0.3107, 0.7708, 0.5557], ["Li", "2i", 0.3514, 0.5766, 0.1105], ["Ge", "2i", 0.1179, 0.5943, 0.8511], ["Ge", "2i", 0.189, 0.2539, 0.9353], ["Ge", "2i", 0.1907, 0.0998, 0.6822], ["Ge", "2i", 0.2614, 0.0969, 0.2683], ["Ge", "2i", 0.4092, 0.4206, 0.6452], ["O", "2i", 0.0511, 0.2605, 0.3006], ["O", "2i", 0.0543, 0.4309, 0.7757], ["O", "2i", 0.0926, 0.9361, 0.3714], ["O", "2i", 0.1025, 0.1015, 0.8664], ["O", "2i", 0.1475, 0.7322, 0.9509], ["O", "2i", 0.2308, 0.4232, 0.0126], ["O", "2i", 0.2674, 0.5665, 0.4843], ["O", "2i", 0.3191, 0.2631, 0.5689], ["O", "2i", 0.3458, 0.1008, 0.0816], ["O", "2i", 0.4372, 0.9382, 0.6613], ["O", "2i", 0.4431, 0.5791, 0.7304], ["O", "2i", 0.488, 0.7296, 0.1898]]}}, "notes_on_the_results": {"notes": ["Through its 6 O, each Li shares edges with 2 to 4 Li and 3 to 6 Ge, and corners with 0 to 2 Li (Li–O–Li 166 to 167°) and 3 to 6 Ge. Through its 4 to 6 O, each Ge shares edges with 0 to 6 Li and 0 to 4 Ge, and corners with 2 to 6 Li and 1 to 4 Ge (Ge–O–Ge 120 to 123°).", "The Li₂GeO₃ in the mixture lies 5 meV per atom below a measured form, which is in space group Cmc2_1 (COD 8103600).", "The relaxed crystal is itself among the listed phases, one from the Materials Project, and the Materials Project or the COD lists a sample in its space group.", "No moments survive from a start with parallel spins.", "The band gap is indirect, from a point near k = (0.24, 0.33, −0.17) to Γ. The least direct gap lies at Γ. Here k is in the reciprocal axes of the conventional cell."]}, "run_times": {"relaxation_and_ground_state": ["The learned potential PET-MAD, first guess at the structure, which DFT may not use (42 atoms): 20 s on 4 vCPUs (AMD EPYC).", "r²SCAN single point, 2 runs (42 atoms): 16 s (24 k-points, spin-polarised) and 26 s (96 k-points) on 16 vCPUs (AMD EPYC).", "r²SCAN relaxation (42 atoms, 24 k-points, 5 steps): 16 s on 16 vCPUs (AMD EPYC).", "r²SCAN single point with band energies, 2 runs (42 atoms, 24 k-points): 15 s (bands at 22 k-points) and 37 s (bands at 114 k-points) on 16 vCPUs (AMD EPYC).", "Together these used 31 vCPU-minutes."]}}